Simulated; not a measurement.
{"formula": "Ca2In17", "space_group": "R-3m", "property": "Bader charges", "method": {"name": "r²SCAN, with Bader's analysis of the density", "program": "our DFT code", "known_error": "In our tests on over 100 crystals, our DFT code's and VASP's mean charges of an element differed by 0.01 e in the median, and by about 0.3 e at most, in perchlorates, where our DFT code's match a calculation with all the electrons."}, "notes": ["Sites are numbered by element in the order of the structure's list, and are given only where an element's atoms differ by 0.05 e or more.", "A Bader charge is not an oxidation state: in a salt it's usually smaller, and in an alloy it also counts how the atoms share the space.", "Our own script averages the atoms' charges, and gives any maximum of the density on a bond between two like atoms of a non-metal or metalloid to those atoms.", "Electrons between the atoms, as in an electride, count as an atom's unless the density has a maximum there."], "values": {"mean_charges_e": {"Ca": 1.37, "In": -0.16}, "charges_of_unlike_sites_e": {"In1": -0.06, "In2": -0.21, "In3": -0.17, "In4": -0.16}, "mean_basin_volumes_Å3": {"Ca": 16.2, "In": 28.3}}, "structure": {"cell": {"a": 9.51, "c": 19.673}, "sites": [["Ca", "6c", 0, 0, 0.2821], ["In", "6c", 0, 0, 0.1029], ["In", "9d", 0.5, 0, 0.5], ["In", "18f", 0.2995, 0, 0], ["In", "18h", 0.1222, 0.8778, 0.4442]], "relaxed_in": "r²SCAN", "starting_structure": "a calculated one from the Alexandria database"}, "ground_state": {"method": "r²SCAN", "program": "our DFT code", "energy_above_hull_meV_per_atom": 50, "magnetic_order": "none"}, "run_times": {"this_property": ["Our DFT code, r²SCAN single point with Bader charges (19 atoms, 243 k-points): 20 s on 16 vCPUs (Intel Xeon)."]}}